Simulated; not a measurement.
{"formula": "CoNi4Pt3", "space_group": "P4/mmm", "property": "relaxed structure and formation energy", "method": {"name": "r²SCAN", "program": "dft", "known_error": "On magnetic metals in our tests, it missed measured formation enthalpies by 0.08 eV per atom and volumes by 2% on average. Its competing phases and elements may have used any of our builds. Put on one zero, their energies agreed within 0.13 meV per atom in nine of ten, but about one magnetic run in fifty ended in another state."}, "notes": ["A learned potential took the relaxation's first steps, and DFT finished it. No distortion of lower symmetry was looked for, except any that an order of spins or orbitals brings, so the crystal may be unstable against one.", "The values with spin–orbit coupling rest on a further run, with no atom moved and the spins started along c. All the others leave it out.", "The hull is built from a list of measured and predicted phases of these elements, in the same method. Most of those were relaxed by a learned potential and then loosely by DFT, which in a few left the potential's cell as it was.", "In our tests the cohesive energies of 22 transition metals missed by 0.4 eV per atom on average, and a compound carries its elements' errors in proportion.", "The states at the Fermi level are averaged over about 0.1 eV.", "A label such as Ni1 counts that element's sites, in the structure's order.", "The formation energy is relative to ferromagnetic fcc Co (lower in r²SCAN than its usual form), ferromagnetic fcc Ni and fcc Pt.", "Our list of phases has no other structure of this formula, so none was compared.", "r²SCAN puts the magnetic metals Cr, Fe and Co too low in energy beside many of their compounds, so one that has been made can seem unstable, most of all where that element is among its competing phases. In our tests, the formation energies of CoSb, Co₂P, Zr₂Co, HfCo₂, FeGe, FeSi and Cr₃Si lay about 0.1 to 0.2 eV per atom above measured ones, but those of Pt's alloys with Cr or Fe (CrPt₃, FePt, FePt₃ and Fe₃Pt) lay about as far below.", "r²SCAN can give a metal moments that are too large, or that the real one lacks, and can choose the wrong order."], "structure": {"cell": {"a": 2.682, "c": 13.944}, "sites": [["Co", "1a", 0, 0, 0], ["Ni", "2h", 0.5, 0.5, 0.1095], ["Ni", "2h", 0.5, 0.5, 0.3702], ["Pt", "1b", 0, 0, 0.5], ["Pt", "2g", 0, 0, 0.2412]], "relaxed_in": "r²SCAN", "before_relaxation": {"source": "a calculated one from the Alexandria database", "space_group": "P4/mmm", "cell": {"a": 2.682, "c": 14.302}, "sites": [["Co", "1a", 0, 0, 0], ["Ni", "2h", 0.5, 0.5, 0.1106], ["Ni", "2h", 0.5, 0.5, 0.3712], ["Pt", "1b", 0, 0, 0.5], ["Pt", "2g", 0, 0, 0.2417]]}}, "values": {"formation_energy_eV_per_atom": -0.072, "energy_above_hull_meV_per_atom": 46, "cohesive_energy_eV_per_atom": 5.12, "band_gap_eV": 0.0, "states_at_fermi_level_per_eV_per_atom": 1.1, "unenhanced_sommerfeld_coefficient_mJ_per_K2_per_mol_of_atoms": 2.58, "density_g_per_cm3": 14.56, "volume_Å3_per_atom": 12.53, "magnetic_order": "ferromagnetic", "kind_of_order_is_decided_in_this_method": true, "net_moment_μB_per_formula_unit": 6.25, "formation_energy_with_spin_orbit_eV_per_atom": -0.065, "band_gap_with_spin_orbit_eV": 0.0, "states_at_fermi_level_with_spin_orbit_per_eV_per_atom": 1.11, "dimensions_of_bonding": 3, "is_polar": false, "nearest_neighbours_Å": {"Co–Ni": 2.43, "Ni–Pt": 2.61}, "neighbours": {"Co": "8 Ni at 2.43 Å and 4 Co at 2.68 Å [cuboctahedron]", "Ni1": "4 Co at 2.43 Å, 4 Pt at 2.64 Å and 4 Ni at 2.68 Å", "Ni2": "8 Pt (4 at 2.61 and 4 at 2.62 Å) and 4 Ni at 2.68 Å [cuboctahedron]", "Pt1": "8 Ni at 2.62 Å and 4 Pt at 2.68 Å [cuboctahedron]", "Pt2": "8 Ni (4 at 2.61 and 4 at 2.64 Å) and 4 Pt at 2.68 Å [cuboctahedron]"}, "shortest_distances_of_other_pairs_Å": {"Co–Pt": 3.36}, "lowest_mixture_of_other_formulas": [{"formula": "NiPt", "space_group": "P4/mmm", "share_of_atoms": 0.5, "formation_energy_eV_per_atom": -0.132, "structure_is_from": "the Materials Project"}, {"formula": "Ni3Pt", "space_group": "Pm-3m", "share_of_atoms": 0.25, "formation_energy_eV_per_atom": -0.09, "structure_is_from": "the Materials Project"}, {"formula": "Co2NiPt", "space_group": "Cmcm", "share_of_atoms": 0.25, "formation_energy_eV_per_atom": -0.117, "structure_is_from": "our own calculations"}], "energy_above_that_mixture_meV_per_atom": 46}, "run_times": {"relaxation_and_ground_state": ["The learned potential PET-OMat, first guess at the structure, which DFT may not use (8 atoms): 8 s on 4 vCPUs (Intel Xeon).", "r²SCAN single point, 18 runs: from 16 s (8 atoms, 324 k-points, light settings) to 97 s (16 atoms, 200 k-points, spin-polarised, light settings) on 4 vCPUs (Intel Xeon), summing to 12 min.", "r²SCAN single point, 10 runs (spin-polarised): from 14 s to 3.3 min (both of those: 16 atoms, 200 k-points, light settings) on 16 vCPUs, summing to 11 min.", "r²SCAN relaxation, 4 runs (spin-polarised): from 17 s (8 atoms, 392 k-points, 6 steps) to 89 s (16 atoms, 180 k-points, 6 steps) on 16 vCPUs, summing to 3.0 min.", "r²SCAN single point, 3 runs (16 atoms, spin-polarised, light settings): from 75 s (200 k-points) to 6.2 min (196 k-points) on 16 vCPUs (Intel Xeon), summing to 8.9 min.", "r²SCAN single point with band energies (8 atoms, 900 k-points, bands at 223 k-points, spin-polarised): 13 s on 16 vCPUs (AMD EPYC).", "r²SCAN single point with density of states (8 atoms, 363 k-points, 2,904-point k-mesh for the density of states, spin-polarised): 18 s on 16 vCPUs (Intel Xeon).", "r²SCAN+SOC single point with density of states (8 atoms, 363 k-points, 2,904-point k-mesh for the density of states): 55 s on 16 vCPUs (Intel Xeon).", "Together these used 7.2 vCPU-hours."]}}